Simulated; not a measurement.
{"formula": "Rh3PdSb2", "space_group": "Pmc2_1", "property": "relaxed structure and formation energy", "method": {"name": "r²SCAN", "program": "dft", "known_error": "On compounds other than oxides and halides in our tests, it missed measured formation enthalpies by 0.06 eV per atom and volumes by 1.6% on average. Its competing phases and elements may have used any of our builds. Put on one zero, their energies agreed within 0.13 meV per atom in nine of ten, but about one magnetic run in fifty ended in another state."}, "notes": ["A learned potential took the relaxation's first steps, and DFT finished it. No distortion of lower symmetry was looked for, except any that an order of spins or orbitals brings, so the crystal may be unstable against one.", "The values with spin–orbit coupling rest on a further run, with no atom moved. All the others leave it out.", "The hull is built from a list of measured and predicted phases of these elements, in the same method. Most of those were relaxed by a learned potential and then loosely by DFT, which in a few left the potential's cell as it was.", "In our tests the cohesive energies of 22 transition metals missed by 0.4 eV per atom on average, and a compound carries its elements' errors in proportion.", "The states at the Fermi level are averaged over about 0.1 eV.", "A label such as Rh1 counts that element's sites, in the structure's order.", "The formation energy is relative to fcc Rh, fcc Pd (ferromagnetic in r²SCAN, unlike the real metal; the moments lower that metal by about 10 meV per Pd atom) and rhombohedral Sb.", "Our list of phases has no other structure of this formula, so none was compared."], "structure": {"cell": {"a": 4.145, "b": 7.951, "c": 6.012}, "sites": [["Rh", "2a", 0, 0.0619, 0], ["Rh", "2a", 0, 0.3191, 0.3826], ["Rh", "2b", 0.5, 0.1831, 0.6926], ["Pd", "2b", 0.5, 0.4419, 0.0842], ["Sb", "2a", 0, 0.3593, 0.8086], ["Sb", "2b", 0.5, 0.1333, 0.2699]], "relaxed_in": "r²SCAN", "before_relaxation": {"source": "a guess, made by putting other elements into another crystal's structure, and relaxing or resizing it with learned potentials", "space_group": "Pmc2_1", "cell": {"a": 4.146, "b": 7.942, "c": 5.99}, "sites": [["Rh", "2a", 0, 0.0552, 0], ["Rh", "2a", 0, 0.321, 0.3763], ["Rh", "2b", 0.5, 0.1826, 0.6933], ["Pd", "2b", 0.5, 0.4499, 0.0775], ["Sb", "2a", 0, 0.3563, 0.81], ["Sb", "2b", 0.5, 0.1364, 0.2638]]}}, "values": {"formation_energy_eV_per_atom": -0.407, "energy_above_hull_meV_per_atom": 11, "cohesive_energy_eV_per_atom": 4.66, "band_gap_eV": 0.0, "states_at_fermi_level_per_eV_per_atom": 0.29, "unenhanced_sommerfeld_coefficient_mJ_per_K2_per_mol_of_atoms": 0.69, "density_g_per_cm3": 11.04, "volume_Å3_per_atom": 16.51, "magnetic_order": "none", "formation_energy_with_spin_orbit_eV_per_atom": -0.399, "band_gap_with_spin_orbit_eV": 0.0, "states_at_fermi_level_with_spin_orbit_per_eV_per_atom": 0.3, "dimensions_of_bonding": 3, "is_polar": true, "nearest_neighbours_Å": {"Rh–Sb": 2.56, "Pd–Sb": 2.7}, "neighbours": {"Rh1": "5 Sb (1 at 2.63, 2 at 2.69 and 2 at 2.94 Å) and 8 Rh at 2.94 to 3.16 Å", "Rh2": "4 Sb (1 at 2.58, 1 at 2.60 and 2 at 2.63 Å), 4 Pd (2 at 2.91 and 2 at 3.06 Å) and 4 Rh (2 at 2.99, 1 at 3.08 and 1 at 3.11 Å)", "Rh3": "4 Sb (1 at 2.56, 1 at 2.57 and 2 at 2.60 Å), 6 Rh (2 at 2.94, 2 at 2.99 and 2 at 3.07 Å) and 2 Pd at 3.05 and 3.13 Å", "Pd": "5 Sb (1 at 2.70, 2 at 2.73 and 2 at 2.94 Å), 6 Rh at 2.91 to 3.13 Å and 2 Pd at 3.14 Å", "Sb1": "5 Rh (1 at 2.58, 3 at 2.60 and 1 at 2.63 Å) and 4 Pd (2 at 2.73 and 2 at 2.94 Å)", "Sb2": "8 Rh at 2.56 to 2.94 Å and 1 Pd at 2.70 Å"}, "shortest_distances_of_other_pairs_Å": {"Sb–Sb": 3.68}, "lowest_mixture_of_other_formulas": [{"formula": "RhPdSb", "space_group": "P4/nmm", "share_of_atoms": 0.5, "formation_energy_eV_per_atom": -0.461, "structure_is_from": "OQMD"}, {"formula": "Rh3Sb2", "space_group": "Cmcm", "share_of_atoms": 0.417, "formation_energy_eV_per_atom": -0.449, "structure_is_from": "our own calculations"}, {"formula": "Rh", "share_of_atoms": 0.083}], "energy_above_that_mixture_meV_per_atom": 11}, "notes_on_the_results": {"notes": ["The relaxed crystal is itself among the listed phases, one built by analogy with a form of Rh₃PdSn₂.", "No lower state came from starting with parallel spins.", "Its electrons could fill whole bands, but these overlap the next by at least 1.49 eV."]}, "run_times": {"relaxation_and_ground_state": ["The learned potential PET-MAD, first guess at the structure, which DFT may not use (12 atoms): 12 s on 4 vCPUs (AMD EPYC).", "r²SCAN single point, 5 runs (12 atoms): from 21 s (168 k-points, light settings) to 51 s (432 k-points) on 4 vCPUs (AMD EPYC), summing to 2.9 min.", "r²SCAN relaxation (12 atoms, 200 k-points, 6 steps): 17 s on 16 vCPUs (AMD EPYC).", "r²SCAN single point with band energies (12 atoms, 240 k-points, bands at 212 k-points): 21 s on 16 vCPUs (AMD EPYC).", "r²SCAN single point with density of states (12 atoms, 108 k-points, 864-point k-mesh for the density of states): 19 s on 16 vCPUs (AMD EPYC).", "r²SCAN+SOC single point with density of states (12 atoms, 108 k-points, 864-point k-mesh for the density of states): 65 s on 16 vCPUs (AMD EPYC).", "Together these used 45 vCPU-minutes."]}}